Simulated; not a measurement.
{"property": "capture of carriers at a defect's level", "host": "monoclinic ZrO₂", "formula": "ZrO2", "space_group": "P2_1/c", "defect": "Se on a site of O", "symbol": "Se_O", "level": "(+1/0)", "lies_on": "site 2 of O's 2 kinds (3 Zr at a mean 2.09 Å in the crystal)", "series": ["Capture at the levels of Se_O in monoclinic ZrO₂", "Capture at the (+1/0) level of Se_O in monoclinic ZrO₂, alone and with a neighbouring defect", "Capture at the (+1/0) level of defects on a site of O in monoclinic ZrO₂", "Capture at the (+1/0) level of Se on an anion's site, in several hosts"], "method": "Every value is calculated by DFT, and not measured, in our plane-wave PAW DFT code. Each is under its method's name: the screened hybrid HSE06; DD-r²SCAN, which is r²SCAN with a share of 1/ε∞ = 0.206 of unscreened exact exchange; the middle-range hybrid HISS; or plain r²SCAN, whose gap is too narrow. The cell has 144 sites, on r²SCAN's lattice, with one mean-value k-point and smooth cutoffs centred on 510 eV (HSE06 and HISS) and 540 eV (DD-r²SCAN and r²SCAN). Each charge's start came from a search of many sites, shapes and spins in r²SCAN and HSE06. HSE06 relaxed those starts. To find two states that a downhill path joins, one charge's structure is then given the other charge and relaxed. Each method relaxed both states at those spins, and followed each along the line through the minima, with closed shells kept unpolarised. Lower electronic states were searched for at both minima's structures, and not at the other points. The points take a looser SCF tolerance than the default, which moved a test's energy by under 0.2 meV. Where the carrier leaves its orbital on the defect, the difference of the two curves is extended as a straight line. Levels have Kumagai and Oba's correction (Phys. Rev. B 89, 195205), and count from that method's own band edges. The ions beyond the cell are added, as a second vibration that a point charge displaces, to the relaxation energies, Huang–Rhys factors, light, barriers and cross-sections. Cross-sections follow Alkauskas, Yan and Van de Walle (Phys. Rev. B 90, 075202), on each method's anharmonic curves. All take HSE06's electron–phonon coupling with the bands within 26 meV of the edge, uncorrected for the cell's charge, and a point charge's Sommerfeld factor at HSE06's harmonic mean mass. That analysis is by our own code. There is no spin–orbit coupling, dispersion term, vibrational entropy or narrowing of the gap by vibrations.", "lab_check": {"result": "This kind missed most of the marks that were set before it was compared with measurements. Only its levels passed. The figures are HSE06's, mostly for Si, Ge and GaN, and no gate oxide or silicon nitride was checked.", "levels": "Passed in HSE06 and DD-r²SCAN, and missed in the other two. 55 of 57 were found, and missed by 0.13 eV on average (10% of the gap), and by up to 0.67. DD-r²SCAN's missed by 0.13, HISS's by 0.18 and r²SCAN's by 0.28. Differences within a host missed by 0.14 eV, which is 90% of their mean size, though those over 0.2 eV had the right sign in 93% of pairs. The only three in oxides (Ga₂O₃ and ZnO) were all about 0.4 eV too shallow (34 to 71% of their depth). HSE06's gaps of GaN and AlN are 8% too narrow, and the other hybrids' 5 to 16% too wide. Oxides' gaps may be further off.", "relaxation_energies": "Missed. 20 were too large by 0.17 eV on average (53% of the measured mean), as an offset and not a factor, and the other hybrids' were larger still. In GaN about 0.07 eV of that comes from how the measured ones are defined. Changes within a host were good to 28%, and those over 0.1 eV had the right sign in 96% of pairs. Ten phonon energies were 37% too low, largely as they leave out the ions beyond the cell.", "light": "Missed. All 16 energies were too low, by 0.45 eV on average (17%; DD-r²SCAN's missed by 12% and HISS's by 11%) and by up to 1.3 in ZnO, though changes over 0.2 eV within a host all had the right sign. Ten widths in GaN were within 11% on average, but their order was unreliable.", "cross_sections": "Missed badly. 30 of 44 got a value. The 16 that release under three times their relaxation energy were off by a median factor of 10, and by up to 10⁵. The other 14 were off by a median factor of about 6,000, and by up to 10¹⁰ or more, nearly all too low, as were all 7 at attractive centres.", "barriers": "Missed. The cross-sections' own had a value for only 11, which missed by 0.02 eV on average, or as much as their size. Of the 16 classical barriers on the curves, 8 were under 0.1 eV, and the rest were 0.12 to 2.3 eV. So a high barrier or a small cross-section here doesn't show that the real capture is slow."}, "known_error": "A random sample, of 69 levels of 25 defects, was repeated in HSE06 in a cell about twice as large, at one k-point. In gaps over 2 eV the levels moved by 0.3% of the gap on average, the relaxation energies by 1.5% of their mean and the barriers by 5% of theirs. In narrower gaps those were 1.3%, 7% and 27%, the last mostly in a few cases. Cross-sections typically moved under twofold, but at worst by over 10⁵ (in Ge). By the later, fuller set of those repeats, about one in nine distances between the minima, and one in seven Huang–Rhys factors, moved by 10% or more. Searching 26 crossings in all coordinates changed their barriers by about 20% of their mean, and lowered 5 by over 0.1 eV. In a small cell, VASP's HSE06 repeated 172 sums of the two relaxation energies to 0.3% of their mean in the wider gaps, and to 0.5% in the narrower. In one more it ended in another electronic state, and was 55% higher. A barrier that rests on an extended curve is rough. Searching 47 defects again, with three times the random moves, found a state that was over 0.1 eV lower at 5 of their 154 stable charges (3%), all in oxides.", "definitions": "Q is the mass-weighted distance along the straight line from the higher charge's minimum (x = 0) to the lower's (x = 1). A charge's relaxation energy is its energy at the other's structure above its own minimum. Its phonon energy is from the cell's curvature along Q about that minimum, and its Huang–Rhys factor counts the phonons in its relaxation. A barrier on the curves is the least classical energy at which the two states meet, with the carrier at its band's edge. Tunnelling or a crossing off the line can make a real activation energy far lower, and a repulsive centre's field adds to it. Marcus's is (released − λ)²/4λ, for the mean relaxation energy λ, where the two are within twofold. A capture is inverted if it releases more than the final charge's relaxation energy. Light's energies are vertical ones, between the level and that band's edge. They're given where they lie in the gap and both charges keep the carrier on the defect, and don't show that it glows. A width is at half height, for a Gaussian. It takes one vibration along the line for all those in the cell, and so is narrower than they would give wherever soft and stiff ones both take part. A cross-section is for direct capture by many phonons alone, into one final structure, and is the coefficient over √(3kT/m), with the density-of-states mass. It leaves out capture through excited or hydrogen-like states, other vibrations, Auger capture and light, so a real one can be far larger. The carrier is taken to be in its band, though many oxides trap holes by themselves. A host's atom between the sites, with an empty site beside it, has sometimes just swung aside by about 1 Å, with its bonds whole. A small v is a vacancy.", "notes_with_values_in_HSE06_unless_they_name_another_method": ["In this host HSE06 traps a hole with no defect, about 0.18 eV from its band's edge. So a defect binds one only by as much as its level is deeper than that."], "band_gap_eV": {"HSE06": 5.29, "DD-r²SCAN": 6.01, "HISS": 6.14, "r²SCAN": 4.15}, "level_above_valence_band_eV": {"HSE06": 2.01, "DD-r²SCAN": 2.33, "HISS": 2.5, "r²SCAN": 1.32}, "distance_between_the_minima_u½Å": {"HSE06": 3.1, "DD-r²SCAN": 3.07, "HISS": 3.15, "r²SCAN": 2.79}, "longest_move_of_an_atom_Å": {"HSE06": 0.27, "DD-r²SCAN": 0.27, "HISS": 0.28, "r²SCAN": 0.24}, "part_of_each_relaxation_energy_from_ions_beyond_the_cell_eV": 0.27, "states": [{"charge": 1, "net_spin_μB": 1, "structure_in_HSE06": "One Se lies between the sites, with 8 O at 2.42 to 3.02 Å and 4 Zr at 2.52 to 2.95 Å. A 3-fold site of O is empty, 1.07 Å from the Se. Only an atom's twelve nearest neighbours are counted, and others may be as near as the last.", "relaxation_energy_eV": {"HSE06": 0.99, "DD-r²SCAN": 1.01, "HISS": 1.08, "r²SCAN": 0.86}, "phonon_energy_meV": {"HSE06": 27, "DD-r²SCAN": 27, "HISS": 28, "r²SCAN": 26}, "Huang_Rhys_factor": {"HSE06": 30.0, "DD-r²SCAN": 30.0, "HISS": 32.0, "r²SCAN": 26.0}}, {"charge": 0, "net_spin_μB": 0, "structure_in_HSE06": "One Se lies 0.83 Å from a 3-fold site of O, with 4 Zr at 2.48 to 2.95 Å and 8 O at 2.69 to 3.05 Å. Only an atom's twelve nearest neighbours are counted, and others may be as near as the last.", "relaxation_energy_eV": {"HSE06": 1.24, "DD-r²SCAN": 1.26, "HISS": 1.35, "r²SCAN": 1.06}, "phonon_energy_meV": {"HSE06": 29, "DD-r²SCAN": 30, "HISS": 30, "r²SCAN": 29}, "Huang_Rhys_factor": {"HSE06": 36.0, "DD-r²SCAN": 36.0, "HISS": 39.0, "r²SCAN": 30.0}}], "electron_capture": {"reaction": "Se_O(+1) + e⁻ → Se_O(0)", "centre": "attractive", "energy_released_eV": {"HSE06": 3.28, "DD-r²SCAN": 3.68, "HISS": 3.64, "r²SCAN": 2.83}, "barrier_rests_on_an_extended_curve_in": "DD-r²SCAN and HISS", "Marcus's_barrier_eV": {"HSE06": 1.04, "DD-r²SCAN": 1.42, "HISS": 1.21, "r²SCAN": 0.92}, "emitted_light_eV": {"HSE06": 2.03, "DD-r²SCAN": 2.41, "HISS": 2.29, "r²SCAN": 1.78}, "its_width_at_0_K_eV": {"HSE06": 0.55, "DD-r²SCAN": 0.56, "HISS": 0.57, "r²SCAN": 0.52}, "absorbed_light_that_frees_the_carrier_eV": {"HSE06": 4.27, "DD-r²SCAN": 4.68, "HISS": 4.72, "r²SCAN": 3.69}, "doubts_on_the_cross_section": "With the coupling at Se_O(+1) instead, HSE06 gives 4.9e-23 cm². An attractive centre often captures much faster through its hydrogen-like states.", "direct_multiphonon_cross_section_at_300_K_cm²": {"HSE06": 3.7e-21, "DD-r²SCAN": 1.1e-23, "HISS": 2.3e-22, "r²SCAN": 4.4e-20}, "its_range_among_the_hybrids_in_decades": 2.5, "in_HSE06": {"coupling_eV_per_u½Å": 0.024, "coupling_taken_at": "Se_O(0)", "Sommerfeld_factor_at_300_K": 9.7, "coefficient_at_300_K_cm³_per_s": 2.4e-14, "cross_section_cm²": {"150 K": 1.2e-22, "450 K": 7.7e-20}, "its_activation_energy_near_300_K_eV": 0.18}}, "hole_capture": {"reaction": "Se_O(0) + h⁺ → Se_O(+1)", "centre": "neutral", "energy_released_eV": {"HSE06": 2.01, "DD-r²SCAN": 2.33, "HISS": 2.5, "r²SCAN": 1.32}, "barrier_rests_on_an_extended_curve_in": "HSE06, DD-r²SCAN and HISS", "barrier_on_the_curves_eV": {"r²SCAN": 0.08}, "Marcus's_barrier_eV": {"HSE06": 0.18, "DD-r²SCAN": 0.32, "HISS": 0.34, "r²SCAN": 0.03}, "emitted_light_eV": {"HSE06": 1.02, "DD-r²SCAN": 1.33, "HISS": 1.42, "r²SCAN": 0.46}, "its_width_at_0_K_eV": {"HSE06": 0.46, "DD-r²SCAN": 0.46, "HISS": 0.47}, "absorbed_light_that_frees_the_carrier_eV": {"HSE06": 3.26, "DD-r²SCAN": 3.6, "HISS": 3.85, "r²SCAN": 2.37}, "direct_multiphonon_cross_section_at_300_K_cm²": {"HSE06": 8.6e-20, "DD-r²SCAN": 8.3e-22, "HISS": 2.7e-22, "r²SCAN": 3.4e-17}, "its_range_among_the_hybrids_in_decades": 2.5, "in_HSE06": {"coupling_eV_per_u½Å": 0.0024, "coupling_taken_at": "Se_O(+1)", "Sommerfeld_factor_at_300_K": 1.0, "coefficient_at_300_K_cm³_per_s": 5.5e-13, "cross_section_cm²": {"150 K": 4.1e-20, "450 K": 2.2e-19}, "its_activation_energy_near_300_K_eV": 0.05}}, "agreement_between_methods": {"the_level_lies": {"in the gap's lower half": "HSE06, DD-r²SCAN, HISS and r²SCAN"}, "the_lower_barrier_on_the_curves_is": {"the hole's": "HSE06, DD-r²SCAN, HISS and r²SCAN"}, "the_electron's_capture_is": {"inverted": "HSE06, DD-r²SCAN, HISS and r²SCAN"}, "the_hole's_capture_is": {"inverted": "HSE06, DD-r²SCAN, HISS and r²SCAN"}, "range_of_λ_among_the_hybrids_as_percent_of_its_mean": 9}, "atoms_in_HSE06": {"orbital_that_takes_the_carrier": "By Löwdin's projections at x = 0.5 and one k-point, which can make like atoms differ, it has 51% on Se1 (mostly p), 14% on O1 (mostly p) and 5% on O6 (mostly p), and 2% on the half of the atoms that is furthest from the defect.", "bonds_and_near_distances_that_change_most_Å_from_+1_to_0": ["Se1–O1 2.42 → 2.78", "Zr1–Se1 2.953 → 2.673", "Zr4–Se1 2.788 → 2.953", "Zr6–Se1 3.531 → 3.647", "Zr7–O6 2.275 → 2.162", "O2–Zr2 2.281 → 2.384", "Zr5–Se1 3.277 → 3.188"], "columns": "atom | place at x = 0, in Å from the defect's middle | move to x = 1, in Å | moments at x = 0 and 1, in μB | Bader charges likewise", "nearest_atoms": ["Se1 | 0.13 -0.24 -0.46 | 0.03 0.06 0.26 | 0.48 0.00 | -0.61 -1.03", "Zr1 | 0.64 -0.47 2.44 | -0.02 -0.01 -0.02 | 0.04 0.00 | 2.68 2.64", "Zr2 | 1.26 2.03 -0.32 | -0.02 0.01 -0.04 | 0.04 0.00 | 2.61 2.60", "Zr3 | -2.20 -0.96 0.18 | 0.03 -0.01 -0.02 | 0.01 0.00 | 2.61 2.60", "O1 | 0.42 1.30 -2.30 | 0.08 0.10 -0.15 | 0.21 0.00 | -1.25 -1.34", "O2 | 2.10 0.78 1.39 | 0.10 -0.01 0.03 | 0.01 0.00 | -1.40 -1.39", "O3 | -1.14 -1.46 2.02 | -0.03 -0.04 0.05 | 0.02 0.00 | -1.35 -1.35", "O4 | -0.88 -2.61 -0.44 | -0.03 -0.03 -0.01 | 0.04 0.00 | -1.32 -1.33", "O5 | -0.55 1.08 3.01 | -0.01 -0.01 0.02 | 0.00 0.00 | -1.34 -1.34", "Zr4 | 1.50 -0.42 -2.88 | -0.04 0.06 0.04 | 0.00 0.00 | 2.70 2.70", "O6 | 1.70 -1.98 1.16 | 0.08 -0.09 0.06 | 0.05 0.00 | -1.39 -1.39", "Zr5 | 3.29 -0.83 0.15 | -0.04 0.01 0.03 | 0.00 0.00 | 2.73 2.73", "Zr6 | -1.42 2.22 -2.46 | 0.05 -0.01 -0.03 | 0.00 0.00 | 2.73 2.73", "Zr7 | 2.88 -3.03 2.79 | 0.00 -0.01 0.00 | 0.01 0.00 | 2.73 2.73"]}, "curves_in_HSE06": {"columns": "x | Q in u½Å | the cell's energy in eV above its own minimum, of Se_O(+1) | of Se_O(0). Brackets mark a point that the curve leaves out, as one charge's electrons are changing their state there or before it, and a dash one that wasn't obtained.", "points": ["-1.66 | -5.14 | 2.530 | (5.828)", "-1.23 | -3.82 | 1.405 | (4.623)", "-0.83 | -2.57 | 0.617 | 3.226", "-0.42 | -1.32 | 0.154 | 1.972", "0.00 | 0.00 | 0.000 | 0.972", "0.25 | 0.78 | 0.049 | 0.546", "0.50 | 1.55 | 0.191 | 0.243", "0.75 | 2.33 | 0.419 | 0.061", "1.00 | 3.10 | 0.724 | 0.000", "1.38 | 4.28 | 1.329 | 0.144", "1.77 | 5.49 | (2.156) | 0.612", "2.15 | 6.67 | – | 1.420", "2.53 | 7.85 | – | 2.629"]}, "host_crystal": {"primitive_cell_Å": ["5.1534 0.0000 -0.0098", "0.0000 5.2249 0.0000", "-0.8617 0.0000 5.2606"], "supercell_matrix": [[-1, -2, -1], [1, -2, 1], [-2, 1, 1]], "nearest_image_Å": 12.5, "means_over_directions_in_r²SCAN": {"optical_permittivity": 4.86, "static_permittivity": 20.1, "mean_longitudinal_optical_phonon_meV": 87}, "masses_of_one_band_and_valley_in_HSE06": {"electron": {"density_of_states": 3.1, "harmonic_mean": 1.4}, "hole": {"density_of_states": 3.3, "harmonic_mean": 2.6}}}, "notes_on_the_results": {"notes_with_values_in_HSE06_unless_they_name_another_method": ["In Se_O(+1), Se has left its site.", "Se_O(+1) is never the lowest charge (a negative U), by at least 0.38 eV: +2 and 0 are equal at 2.39 eV from the valence band's edge."]}, "run_times": ["HSE06 relaxation and search for lower electronic states in our DFT code, 3 runs (144 atoms): 24 to 35 s each on one H100.", "HSE06 in our DFT code: both charges' relaxations, the points of both curves, and the searches for lower electronic states (144 atoms): 193 s on one H100.", "HSE06 relaxation of the perfect supercell, and band edges in the primitive cell, in our DFT code (144 atoms): 16 s on one H200.", "HSE06 electron–phonon couplings with the band edges in our DFT code (144 atoms): 132 s on one H100.", "DD-r²SCAN in our DFT code: both charges' relaxations, the points of both curves, and the searches for lower electronic states (144 atoms): 228 s on one H100.", "DD-r²SCAN relaxation of the perfect supercell, and band edges in the primitive cell, in our DFT code (144 atoms): 24 s on one H200.", "HISS in our DFT code: both charges' relaxations, the points of both curves, and the searches for lower electronic states (144 atoms): 232 s on one H100.", "HISS relaxation of the perfect supercell, and band edges in the primitive cell, in our DFT code (144 atoms): 33 s on one H200.", "r²SCAN in our DFT code: both charges' relaxations, the points of both curves, and the searches for lower electronic states (144 atoms): 811 s on 32 vCPUs (AMD EPYC 9755).", "r²SCAN relaxation of the perfect supercell, and band edges in the primitive cell, in our DFT code (144 atoms): 12 s on 32 vCPUs (AMD EPYC)."]}